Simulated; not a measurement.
{"series": "on α-cristobalite SiO₂(101) with 4.9 single silanols per nm²: Si(OMe)₃L binds at O–H and loses L as HL", "what_changes": "the ligand L", "about": "These values are gathered from the members' own records, and the series may have further members that aren't given here. A pair of members is compared in the methods that have both. The methods disagree on it if two put it in opposite orders, each by more than any stated margin, and it's otherwise too close to tell if one is within that margin. Signs are counted likewise. A percentage is null where the mean size is within the margin. Agreement between methods doesn't show that they're right.", "quantities": [{"quantity": "the barrier from the lowest earlier minimum on the surface to the saddle, in eV", "methods_and_checks": [{"for": ["Ph"], "about": "Plane-wave PAW DFT on slabs in the DFT code, with no zero-point terms. A learned potential proposed the structures, r²SCAN+rVV10 converged them, and any other method is a single point on those. This sort of step missed our check against measurements. Against 4 measured apparent activation energies, of silanes with silica's OH and of water with Al–CH₃, with zero-point terms added, r²SCAN+rVV10 was off by 0.27 eV on average (31% of their mean size), and too low in 2. On the same structures the error was 0.26 eV (30%) in HSE06-D3(BJ), 0.28 eV (33%) in rev-vdW-DF2, 0.48 eV (56%) in RPBE. Of 5 differences over 0.3 eV between those cases, r²SCAN+rVV10 had the right sign in 3, and was off by 0.45 eV (55%) on average. One reference was measured in supercritical CO₂, and one is our slope through two measured rates. No barrier of a metal precursor, or on a nitride, was checked. As a rough test of energies, one molecule's ligand exchanges in r²SCAN+rVV10 released this share of a whole cycle's measured heat, which includes the film's condensation: 72% for Al₂O₃. RPBE has no dispersion term, so can put a state that dispersion binds, as it does a large adsorbed molecule, far too high. The methods' agreement is therefore also counted without it."}, {"for": ["nPr"], "about": "Plane-wave PAW DFT on slabs in the DFT code, with no zero-point terms. A learned potential proposed the structures, r²SCAN+rVV10 converged them, and any other method is a single point on those. This sort of step missed our check against measurements. Against 4 measured apparent activation energies, of silanes with silica's OH and of water with Al–CH₃, with zero-point terms added, r²SCAN+rVV10 was off by 0.27 eV on average (31% of their mean size), and too low in 2. On the same structures the error was 0.26 eV (30%) in HSE06-D3(BJ), 0.28 eV (33%) in rev-vdW-DF2, 0.48 eV (56%) in RPBE. Of 5 differences over 0.3 eV between those cases, r²SCAN+rVV10 had the right sign in 3, and was off by 0.45 eV (55%) on average. One reference was measured in supercritical CO₂, and one is our slope through two measured rates. No barrier of a metal precursor, or on a nitride, was checked. As a rough test of energies, one molecule's ligand exchanges in r²SCAN+rVV10 released this share of a whole cycle's measured heat, which includes the film's condensation: 72% for Al₂O₃. RPBE has no dispersion term, so can put a state that dispersion binds, as it does a large adsorbed molecule, far too high. The methods' agreement is therefore also counted without it. A value “on a cluster” is a hybrid's on the slab, corrected to the named method on a cluster that is cut from it, and so isn't independent of that hybrid's."}], "members": [{"member": "Ph", "r²SCAN+rVV10": 1.66, "HSE06-D3(BJ)": 1.79, "rev-vdW-DF2": 1.6, "RPBE": 1.98, "ωB97M-V": 1.91}, {"member": "nPr", "note": "Its own record lists a doubt.", "r²SCAN+rVV10": 2.04, "CCSD(T) on a cluster": 2.29, "HSE06-D3(BJ)": 2.14, "rev-vdW-DF2": 2.02, "RPBE": 2.06, "ωB97M-V": 2.23}], "agreement": {"margin": 0.03, "all methods but RPBE and CCSD(T) on a cluster": {"on_each_member's_sign": {"agree": 2, "disagree": 0}, "on_each_pair's_order": {"agree": 1, "disagree": 0}}, "all methods": {"on_each_member's_sign": {"agree": 2, "disagree": 0}, "on_each_pair's_order": {"agree": 1, "disagree": 0}}, "HSE06-D3(BJ) against r²SCAN+rVV10": {"on_each_member's_sign": {"agree": 2, "disagree": 0}, "on_each_pair's_order": {"agree": 1, "disagree": 0}, "mean_difference": 0.115, "mean_absolute_difference_as_percent_of_the_mean_size": 6.2, "mean_absolute_difference_in_changes_between_members_as_percent_of_their_mean_size": 7.9}, "rev-vdW-DF2 against r²SCAN+rVV10": {"on_each_member's_sign": {"agree": 2, "disagree": 0}, "on_each_pair's_order": {"agree": 1, "disagree": 0}, "mean_difference": -0.04, "mean_absolute_difference_as_percent_of_the_mean_size": 2.2, "mean_absolute_difference_in_changes_between_members_as_percent_of_their_mean_size": 10.5}, "ωB97M-V against r²SCAN+rVV10": {"on_each_member's_sign": {"agree": 2, "disagree": 0}, "on_each_pair's_order": {"agree": 1, "disagree": 0}, "mean_difference": 0.22, "mean_absolute_difference_as_percent_of_the_mean_size": 11.9, "mean_absolute_difference_in_changes_between_members_as_percent_of_their_mean_size": 15.8}, "RPBE against r²SCAN+rVV10": {"on_each_member's_sign": {"agree": 2, "disagree": 0}, "on_each_pair's_order": {"agree": 1, "disagree": 0}, "mean_difference": 0.17, "mean_absolute_difference_as_percent_of_the_mean_size": 9.2, "mean_absolute_difference_in_changes_between_members_as_percent_of_their_mean_size": 78.9}}}, {"quantity": "the largest rise on the whole way from the reactants to the products, any desorption included, in eV", "methods_and_checks": [{"for": ["Ph"], "about": "Plane-wave PAW DFT on slabs in the DFT code, with no zero-point terms. A learned potential proposed the structures, r²SCAN+rVV10 converged them, and any other method is a single point on those. This sort of step missed our check against measurements. Against 4 measured apparent activation energies, of silanes with silica's OH and of water with Al–CH₃, with zero-point terms added, r²SCAN+rVV10 was off by 0.27 eV on average (31% of their mean size), and too low in 2. On the same structures the error was 0.26 eV (30%) in HSE06-D3(BJ), 0.28 eV (33%) in rev-vdW-DF2, 0.48 eV (56%) in RPBE. Of 5 differences over 0.3 eV between those cases, r²SCAN+rVV10 had the right sign in 3, and was off by 0.45 eV (55%) on average. One reference was measured in supercritical CO₂, and one is our slope through two measured rates. No barrier of a metal precursor, or on a nitride, was checked. As a rough test of energies, one molecule's ligand exchanges in r²SCAN+rVV10 released this share of a whole cycle's measured heat, which includes the film's condensation: 72% for Al₂O₃. RPBE has no dispersion term, so can put a state that dispersion binds, as it does a large adsorbed molecule, far too high. The methods' agreement is therefore also counted without it."}, {"for": ["nPr"], "about": "Plane-wave PAW DFT on slabs in the DFT code, with no zero-point terms. A learned potential proposed the structures, r²SCAN+rVV10 converged them, and any other method is a single point on those. This sort of step missed our check against measurements. Against 4 measured apparent activation energies, of silanes with silica's OH and of water with Al–CH₃, with zero-point terms added, r²SCAN+rVV10 was off by 0.27 eV on average (31% of their mean size), and too low in 2. On the same structures the error was 0.26 eV (30%) in HSE06-D3(BJ), 0.28 eV (33%) in rev-vdW-DF2, 0.48 eV (56%) in RPBE. Of 5 differences over 0.3 eV between those cases, r²SCAN+rVV10 had the right sign in 3, and was off by 0.45 eV (55%) on average. One reference was measured in supercritical CO₂, and one is our slope through two measured rates. No barrier of a metal precursor, or on a nitride, was checked. As a rough test of energies, one molecule's ligand exchanges in r²SCAN+rVV10 released this share of a whole cycle's measured heat, which includes the film's condensation: 72% for Al₂O₃. RPBE has no dispersion term, so can put a state that dispersion binds, as it does a large adsorbed molecule, far too high. The methods' agreement is therefore also counted without it. A value “on a cluster” is a hybrid's on the slab, corrected to the named method on a cluster that is cut from it, and so isn't independent of that hybrid's."}], "members": [{"member": "Ph", "r²SCAN+rVV10": 1.66, "HSE06-D3(BJ)": 1.79, "rev-vdW-DF2": 1.6, "RPBE": 2.08, "ωB97M-V": 1.91}, {"member": "nPr", "note": "Its own record lists a doubt.", "r²SCAN+rVV10": 2.04, "CCSD(T) on a cluster": 2.29, "HSE06-D3(BJ)": 2.14, "rev-vdW-DF2": 2.02, "RPBE": 2.06, "ωB97M-V": 2.23}], "agreement": {"margin": 0.03, "all methods but RPBE and CCSD(T) on a cluster": {"on_each_member's_sign": {"agree": 2, "disagree": 0}, "on_each_pair's_order": {"agree": 1, "disagree": 0}}, "all methods": {"on_each_member's_sign": {"agree": 2, "disagree": 0}, "on_each_pair's_order": {"agree": 0, "disagree": 0, "too_close_to_tell": 1}}, "HSE06-D3(BJ) against r²SCAN+rVV10": {"on_each_member's_sign": {"agree": 2, "disagree": 0}, "on_each_pair's_order": {"agree": 1, "disagree": 0}, "mean_difference": 0.115, "mean_absolute_difference_as_percent_of_the_mean_size": 6.2, "mean_absolute_difference_in_changes_between_members_as_percent_of_their_mean_size": 7.9}, "rev-vdW-DF2 against r²SCAN+rVV10": {"on_each_member's_sign": {"agree": 2, "disagree": 0}, "on_each_pair's_order": {"agree": 1, "disagree": 0}, "mean_difference": -0.04, "mean_absolute_difference_as_percent_of_the_mean_size": 2.2, "mean_absolute_difference_in_changes_between_members_as_percent_of_their_mean_size": 10.5}, "ωB97M-V against r²SCAN+rVV10": {"on_each_member's_sign": {"agree": 2, "disagree": 0}, "on_each_pair's_order": {"agree": 1, "disagree": 0}, "mean_difference": 0.22, "mean_absolute_difference_as_percent_of_the_mean_size": 11.9, "mean_absolute_difference_in_changes_between_members_as_percent_of_their_mean_size": 15.8}, "RPBE against r²SCAN+rVV10": {"on_each_member's_sign": {"agree": 2, "disagree": 0}, "on_each_pair's_order": {"agree": 0, "disagree": 0, "too_close_to_tell": 1}, "mean_difference": 0.22, "mean_absolute_difference_as_percent_of_the_mean_size": 11.9, "mean_absolute_difference_in_changes_between_members_as_percent_of_their_mean_size": 105.3}}}, {"quantity": "the saddle's energy from the gas, in eV", "methods_and_checks": [{"for": ["Ph"], "about": "Plane-wave PAW DFT on slabs in the DFT code, with no zero-point terms. A learned potential proposed the structures, r²SCAN+rVV10 converged them, and any other method is a single point on those. This sort of step missed our check against measurements. Against 4 measured apparent activation energies, of silanes with silica's OH and of water with Al–CH₃, with zero-point terms added, r²SCAN+rVV10 was off by 0.27 eV on average (31% of their mean size), and too low in 2. On the same structures the error was 0.26 eV (30%) in HSE06-D3(BJ), 0.28 eV (33%) in rev-vdW-DF2, 0.48 eV (56%) in RPBE. Of 5 differences over 0.3 eV between those cases, r²SCAN+rVV10 had the right sign in 3, and was off by 0.45 eV (55%) on average. One reference was measured in supercritical CO₂, and one is our slope through two measured rates. No barrier of a metal precursor, or on a nitride, was checked. As a rough test of energies, one molecule's ligand exchanges in r²SCAN+rVV10 released this share of a whole cycle's measured heat, which includes the film's condensation: 72% for Al₂O₃. RPBE has no dispersion term, so can put a state that dispersion binds, as it does a large adsorbed molecule, far too high. The methods' agreement is therefore also counted without it."}, {"for": ["nPr"], "about": "Plane-wave PAW DFT on slabs in the DFT code, with no zero-point terms. A learned potential proposed the structures, r²SCAN+rVV10 converged them, and any other method is a single point on those. This sort of step missed our check against measurements. Against 4 measured apparent activation energies, of silanes with silica's OH and of water with Al–CH₃, with zero-point terms added, r²SCAN+rVV10 was off by 0.27 eV on average (31% of their mean size), and too low in 2. On the same structures the error was 0.26 eV (30%) in HSE06-D3(BJ), 0.28 eV (33%) in rev-vdW-DF2, 0.48 eV (56%) in RPBE. Of 5 differences over 0.3 eV between those cases, r²SCAN+rVV10 had the right sign in 3, and was off by 0.45 eV (55%) on average. One reference was measured in supercritical CO₂, and one is our slope through two measured rates. No barrier of a metal precursor, or on a nitride, was checked. As a rough test of energies, one molecule's ligand exchanges in r²SCAN+rVV10 released this share of a whole cycle's measured heat, which includes the film's condensation: 72% for Al₂O₃. RPBE has no dispersion term, so can put a state that dispersion binds, as it does a large adsorbed molecule, far too high. The methods' agreement is therefore also counted without it. A value “on a cluster” is a hybrid's on the slab, corrected to the named method on a cluster that is cut from it, and so isn't independent of that hybrid's."}], "members": [{"member": "Ph", "r²SCAN+rVV10": 0.51, "HSE06-D3(BJ)": 0.6, "rev-vdW-DF2": 0.58, "RPBE": 2.08, "ωB97M-V": 0.74}, {"member": "nPr", "note": "Its own record lists a doubt.", "r²SCAN+rVV10": 0.89, "CCSD(T) on a cluster": 1.12, "HSE06-D3(BJ)": 0.95, "rev-vdW-DF2": 0.97, "RPBE": 2.06, "ωB97M-V": 1.07}], "agreement": {"margin": 0.03, "all methods but RPBE and CCSD(T) on a cluster": {"on_each_member's_sign": {"agree": 2, "disagree": 0}, "on_each_pair's_order": {"agree": 1, "disagree": 0}}, "all methods": {"on_each_member's_sign": {"agree": 2, "disagree": 0}, "on_each_pair's_order": {"agree": 0, "disagree": 0, "too_close_to_tell": 1}}, "HSE06-D3(BJ) against r²SCAN+rVV10": {"on_each_member's_sign": {"agree": 2, "disagree": 0}, "on_each_pair's_order": {"agree": 1, "disagree": 0}, "mean_difference": 0.075, "mean_absolute_difference_as_percent_of_the_mean_size": 10.7, "mean_absolute_difference_in_changes_between_members_as_percent_of_their_mean_size": 7.9}, "rev-vdW-DF2 against r²SCAN+rVV10": {"on_each_member's_sign": {"agree": 2, "disagree": 0}, "on_each_pair's_order": {"agree": 1, "disagree": 0}, "mean_difference": 0.075, "mean_absolute_difference_as_percent_of_the_mean_size": 10.7, "mean_absolute_difference_in_changes_between_members_as_percent_of_their_mean_size": 2.6}, "ωB97M-V against r²SCAN+rVV10": {"on_each_member's_sign": {"agree": 2, "disagree": 0}, "on_each_pair's_order": {"agree": 1, "disagree": 0}, "mean_difference": 0.205, "mean_absolute_difference_as_percent_of_the_mean_size": 29.3, "mean_absolute_difference_in_changes_between_members_as_percent_of_their_mean_size": 13.2}, "RPBE against r²SCAN+rVV10": {"on_each_member's_sign": {"agree": 2, "disagree": 0}, "on_each_pair's_order": {"agree": 0, "disagree": 0, "too_close_to_tell": 1}, "mean_difference": 1.37, "mean_absolute_difference_as_percent_of_the_mean_size": 195.7, "mean_absolute_difference_in_changes_between_members_as_percent_of_their_mean_size": 105.3}}}, {"quantity": "the adsorption energy, in eV", "methods_and_checks": [{"for": ["Ph"], "about": "Plane-wave PAW DFT on slabs in the DFT code, with no zero-point terms. A learned potential proposed the structures, r²SCAN+rVV10 converged them, and any other method is a single point on those. This sort of step missed our check against measurements. Against 4 measured apparent activation energies, of silanes with silica's OH and of water with Al–CH₃, with zero-point terms added, r²SCAN+rVV10 was off by 0.27 eV on average (31% of their mean size), and too low in 2. On the same structures the error was 0.26 eV (30%) in HSE06-D3(BJ), 0.28 eV (33%) in rev-vdW-DF2, 0.48 eV (56%) in RPBE. Of 5 differences over 0.3 eV between those cases, r²SCAN+rVV10 had the right sign in 3, and was off by 0.45 eV (55%) on average. One reference was measured in supercritical CO₂, and one is our slope through two measured rates. No barrier of a metal precursor, or on a nitride, was checked. As a rough test of energies, one molecule's ligand exchanges in r²SCAN+rVV10 released this share of a whole cycle's measured heat, which includes the film's condensation: 72% for Al₂O₃. RPBE has no dispersion term, so can put a state that dispersion binds, as it does a large adsorbed molecule, far too high. The methods' agreement is therefore also counted without it."}, {"for": ["nPr"], "about": "Plane-wave PAW DFT on slabs in the DFT code, with no zero-point terms. A learned potential proposed the structures, r²SCAN+rVV10 converged them, and any other method is a single point on those. This sort of step missed our check against measurements. Against 4 measured apparent activation energies, of silanes with silica's OH and of water with Al–CH₃, with zero-point terms added, r²SCAN+rVV10 was off by 0.27 eV on average (31% of their mean size), and too low in 2. On the same structures the error was 0.26 eV (30%) in HSE06-D3(BJ), 0.28 eV (33%) in rev-vdW-DF2, 0.48 eV (56%) in RPBE. Of 5 differences over 0.3 eV between those cases, r²SCAN+rVV10 had the right sign in 3, and was off by 0.45 eV (55%) on average. One reference was measured in supercritical CO₂, and one is our slope through two measured rates. No barrier of a metal precursor, or on a nitride, was checked. As a rough test of energies, one molecule's ligand exchanges in r²SCAN+rVV10 released this share of a whole cycle's measured heat, which includes the film's condensation: 72% for Al₂O₃. RPBE has no dispersion term, so can put a state that dispersion binds, as it does a large adsorbed molecule, far too high. The methods' agreement is therefore also counted without it. A value “on a cluster” is a hybrid's on the slab, corrected to the named method on a cluster that is cut from it, and so isn't independent of that hybrid's."}], "members": [{"member": "Ph", "r²SCAN+rVV10": -1.15, "HSE06-D3(BJ)": -1.19, "rev-vdW-DF2": -1.02, "RPBE": 0.1, "ωB97M-V": -1.17}, {"member": "nPr", "note": "Its own record lists a doubt.", "r²SCAN+rVV10": -1.16, "CCSD(T) on a cluster": -1.17, "HSE06-D3(BJ)": -1.19, "rev-vdW-DF2": -1.05, "RPBE": 0.01, "ωB97M-V": -1.16}], "agreement": {"margin": 0.03, "all methods but RPBE and CCSD(T) on a cluster": {"on_each_member's_sign": {"agree": 2, "disagree": 0}, "on_each_pair's_order": {"agree": 0, "disagree": 0, "too_close_to_tell": 1}}, "all methods": {"on_each_member's_sign": {"agree": 0, "disagree": 1, "too_close_to_tell": 1}, "on_each_pair's_order": {"agree": 0, "disagree": 0, "too_close_to_tell": 1}}, "HSE06-D3(BJ) against r²SCAN+rVV10": {"on_each_member's_sign": {"agree": 2, "disagree": 0}, "on_each_pair's_order": {"agree": 0, "disagree": 0, "too_close_to_tell": 1}, "mean_difference": -0.035, "mean_absolute_difference_as_percent_of_the_mean_size": 3.0, "mean_absolute_difference_in_changes_between_members_as_percent_of_their_mean_size": null}, "rev-vdW-DF2 against r²SCAN+rVV10": {"on_each_member's_sign": {"agree": 2, "disagree": 0}, "on_each_pair's_order": {"agree": 0, "disagree": 0, "too_close_to_tell": 1}, "mean_difference": 0.12, "mean_absolute_difference_as_percent_of_the_mean_size": 10.4, "mean_absolute_difference_in_changes_between_members_as_percent_of_their_mean_size": null}, "ωB97M-V against r²SCAN+rVV10": {"on_each_member's_sign": {"agree": 2, "disagree": 0}, "on_each_pair's_order": {"agree": 0, "disagree": 0, "too_close_to_tell": 1}, "mean_difference": -0.01, "mean_absolute_difference_as_percent_of_the_mean_size": 0.9, "mean_absolute_difference_in_changes_between_members_as_percent_of_their_mean_size": null}, "RPBE against r²SCAN+rVV10": {"on_each_member's_sign": {"agree": 0, "disagree": 1, "too_close_to_tell": 1}, "on_each_pair's_order": {"agree": 0, "disagree": 0, "too_close_to_tell": 1}, "mean_difference": 1.21, "mean_absolute_difference_as_percent_of_the_mean_size": 104.8, "mean_absolute_difference_in_changes_between_members_as_percent_of_their_mean_size": null}}}, {"quantity": "the reaction energy, in eV", "methods_and_checks": [{"for": ["Ph"], "about": "Plane-wave PAW DFT on slabs in the DFT code, with no zero-point terms. A learned potential proposed the structures, r²SCAN+rVV10 converged them, and any other method is a single point on those. This sort of step missed our check against measurements. Against 4 measured apparent activation energies, of silanes with silica's OH and of water with Al–CH₃, with zero-point terms added, r²SCAN+rVV10 was off by 0.27 eV on average (31% of their mean size), and too low in 2. On the same structures the error was 0.26 eV (30%) in HSE06-D3(BJ), 0.28 eV (33%) in rev-vdW-DF2, 0.48 eV (56%) in RPBE. Of 5 differences over 0.3 eV between those cases, r²SCAN+rVV10 had the right sign in 3, and was off by 0.45 eV (55%) on average. One reference was measured in supercritical CO₂, and one is our slope through two measured rates. No barrier of a metal precursor, or on a nitride, was checked. As a rough test of energies, one molecule's ligand exchanges in r²SCAN+rVV10 released this share of a whole cycle's measured heat, which includes the film's condensation: 72% for Al₂O₃. RPBE has no dispersion term, so can put a state that dispersion binds, as it does a large adsorbed molecule, far too high. The methods' agreement is therefore also counted without it."}, {"for": ["nPr"], "about": "Plane-wave PAW DFT on slabs in the DFT code, with no zero-point terms. A learned potential proposed the structures, r²SCAN+rVV10 converged them, and any other method is a single point on those. This sort of step missed our check against measurements. Against 4 measured apparent activation energies, of silanes with silica's OH and of water with Al–CH₃, with zero-point terms added, r²SCAN+rVV10 was off by 0.27 eV on average (31% of their mean size), and too low in 2. On the same structures the error was 0.26 eV (30%) in HSE06-D3(BJ), 0.28 eV (33%) in rev-vdW-DF2, 0.48 eV (56%) in RPBE. Of 5 differences over 0.3 eV between those cases, r²SCAN+rVV10 had the right sign in 3, and was off by 0.45 eV (55%) on average. One reference was measured in supercritical CO₂, and one is our slope through two measured rates. No barrier of a metal precursor, or on a nitride, was checked. As a rough test of energies, one molecule's ligand exchanges in r²SCAN+rVV10 released this share of a whole cycle's measured heat, which includes the film's condensation: 72% for Al₂O₃. RPBE has no dispersion term, so can put a state that dispersion binds, as it does a large adsorbed molecule, far too high. The methods' agreement is therefore also counted without it. A value “on a cluster” is a hybrid's on the slab, corrected to the named method on a cluster that is cut from it, and so isn't independent of that hybrid's."}], "members": [{"member": "Ph", "r²SCAN+rVV10": -2.02, "HSE06-D3(BJ)": -2.03, "rev-vdW-DF2": -1.87, "RPBE": -1.29, "ωB97M-V": -2.02}, {"member": "nPr", "note": "Its own record lists a doubt.", "r²SCAN+rVV10": -2.12, "HSE06-D3(BJ)": -2.13, "rev-vdW-DF2": -1.96, "RPBE": -1.38, "ωB97M-V": -2.1}], "agreement": {"margin": 0.03, "all methods but RPBE": {"on_each_member's_sign": {"agree": 2, "disagree": 0}, "on_each_pair's_order": {"agree": 1, "disagree": 0}}, "all methods": {"on_each_member's_sign": {"agree": 2, "disagree": 0}, "on_each_pair's_order": {"agree": 1, "disagree": 0}}, "HSE06-D3(BJ) against r²SCAN+rVV10": {"on_each_member's_sign": {"agree": 2, "disagree": 0}, "on_each_pair's_order": {"agree": 1, "disagree": 0}, "mean_difference": -0.01, "mean_absolute_difference_as_percent_of_the_mean_size": 0.5, "mean_absolute_difference_in_changes_between_members_as_percent_of_their_mean_size": 0.0}, "rev-vdW-DF2 against r²SCAN+rVV10": {"on_each_member's_sign": {"agree": 2, "disagree": 0}, "on_each_pair's_order": {"agree": 1, "disagree": 0}, "mean_difference": 0.155, "mean_absolute_difference_as_percent_of_the_mean_size": 7.5, "mean_absolute_difference_in_changes_between_members_as_percent_of_their_mean_size": 10.0}, "ωB97M-V against r²SCAN+rVV10": {"on_each_member's_sign": {"agree": 2, "disagree": 0}, "on_each_pair's_order": {"agree": 1, "disagree": 0}, "mean_difference": 0.01, "mean_absolute_difference_as_percent_of_the_mean_size": 0.5, "mean_absolute_difference_in_changes_between_members_as_percent_of_their_mean_size": 20.0}, "RPBE against r²SCAN+rVV10": {"on_each_member's_sign": {"agree": 2, "disagree": 0}, "on_each_pair's_order": {"agree": 1, "disagree": 0}, "mean_difference": 0.735, "mean_absolute_difference_as_percent_of_the_mean_size": 35.5, "mean_absolute_difference_in_changes_between_members_as_percent_of_their_mean_size": 10.0}}}]}